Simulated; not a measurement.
{"formula": "BaMg11", "space_group": "I4_1/amd", "property": "electric field gradients and quadrupole couplings", "method": {"name": "r²SCAN", "program": "dft", "known_error": "In our tests on 74 crystals, 83 quadrupole couplings of various elements lay typically 10% from the measured ones, and within 25% four times in five, though small ones can be far off."}, "notes": ["The gradients are for atoms at rest. Vzz is the tensor's principal value of largest size. A coupling is the size of eQVzz/h, for the isotope's tabulated quadrupole moment Q (Stone, IAEA, INDC(NDS)-0833, 2021). A site's number counts its element's sites in the structure's order."], "caution": "Some of these results are doubtful; see the notes after them.", "structure": {"origin_choice": 2, "cell": {"a": 12.467, "c": 8.034}, "sites": [["Ba", "4a", 0, 0.75, 0.125], ["Mg", "4b", 0, 0.25, 0.375], ["Mg", "8d", 0, 0, 0.5], ["Mg", "32i", 0.1243, 0.0445, 0.1838]], "relaxed_in": "r²SCAN", "starting_structure": "a calculated one from the Alexandria database"}, "values": {"sites": {"Ba": {"Vzz_1e21_V_per_m2": -0.68, "asymmetry": 0.0, "isotope": "137Ba", "quadrupole_coupling_size_MHz": 3.86, "highest_NQR_line_MHz": 1.93}, "Mg1": {"Vzz_1e21_V_per_m2": 0.24, "asymmetry": 0.0, "Vzz_axis": "along c", "isotope": "25Mg", "quadrupole_coupling_size_MHz": 1.16, "highest_NQR_line_MHz": 0.348}, "Mg2": {"Vzz_1e21_V_per_m2": 0.74, "asymmetry": 0.61, "Vzz_axis": "towards a neighbouring Mg", "isotope": "25Mg", "quadrupole_coupling_size_MHz": 3.57, "highest_NQR_line_MHz": 1.01}, "Mg3": {"Vzz_1e21_V_per_m2": -0.48, "asymmetry": 0.45, "Vzz_axis": "at 16° to its shortest bond (to Mg)", "isotope": "25Mg", "quadrupole_coupling_size_MHz": 2.3, "highest_NQR_line_MHz": 0.665}}}, "ground_state": {"method": "r²SCAN", "program": "dft", "energy_above_hull_meV_per_atom": 0, "magnetic_order": "none"}, "notes_on_the_results": {"notes": ["At Ba, a coarser mesh of k-points may change the gradient by up to a quarter, or by 0.04 × 10²¹ V/m² where it is small."]}, "run_times": {"this_property": ["r²SCAN single point with electric field gradients, 2 runs (24 atoms): 12 s (160 k-points) and 19 s (320 k-points) on 16 vCPUs (AMD EPYC)."]}}